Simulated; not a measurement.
{"title": "Ligand's removal by a reducing agent's fragment, on bare Ta(110): first SiMe₃F dissociates at its bond to F; and in this step the two parts join again and leave", "sort": "ligand's removal by a reducing agent's fragment", "process": "Steps of this sort occur in the reducing step of a metal's deposition. These molecules and this surface are one of many combinations that were calculated for comparison, and need not be a working process.", "equation": "F* + SiMe₃* → SiMe₃F", "notation": "A star marks what is bound to the surface. Me is methyl.", "surface": "bare Ta(110), carrying the product of SiMe₃F → SiMe₃* + F*. Its Si atom is bonded to three Ta of the face's own", "molecules": ["SiMe₃F, fluorotrimethylsilane"], "series": [{"series": "on several surfaces: first SiMe₃F dissociates at its bond to F; and in this step the two parts join again and leave", "what_changes": "the surface", "here": "bare Ta(110)"}, {"series": "on bare Ta(110): first SiMe₃L dissociates at its bond to L; and in this step the two parts join again and leave", "what_changes": "the ligand L", "here": "F"}, {"series": "on bare Ta(110): first a precursor of Si dissociates at its bond to F; and in this step the two parts join again and leave", "what_changes": "the rest of the precursor", "here": "SiMe₃F"}], "method": {"slab": "The slab was cut from the bulk crystal, with 4 atomic layers. The lowest 2 are held at the bulk's places. The cell has r²SCAN+rVV10's own lattice constants. For this record DFT relaxed all but the 32 held atoms of the slab's 78 (Ta₆₄SiC₃H₉F), in a periodic cell of 11.41 by 11.41 Å at 109° (1.23 nm²) that is 25 Å high.", "dft": "Plane-wave PAW DFT in our DFT code, with a cutoff of 570 eV (around which the plane waves fade out), a 3×3 mesh of k-points shifted from Γ by 0.5 and 0.5 of a step, Gaussian smearing of 0.2 eV and a dipole correction. Each gas is one molecule in a box, at the same cutoff. Structures were converged on r²SCAN+rVV10's own forces, to 0.03 eV/Å unless a doubt says otherwise, by our optimiser, in which a learned potential only chooses the next point. Each energy is then a single point with a search for lower electronic states, magnetic ones included. The values in rev-vdW-DF2 and RPBE are such single points on r²SCAN+rVV10's structures, and not those methods' own minima or saddles. RPBE has no dispersion term, so can put a state that dispersion binds, as it does a large adsorbed molecule, far too high.", "search": "Paths were searched with the potential PET-MAD (PET-MAD-S 1.6, learned from r²SCAN without spin), with D3(BJ) added. From 1 choice of reacting atoms it relaxed 284 poses with the bonds half made, tried to climb from 2 of them to saddles, and drove the bonds from 30 other starts, and found 30 paths, repeats included. A second learned potential made 117 further searches for saddles. 7 of the lowest paths were then tried in DFT. The record gives one that runs downhill from the gas if there is one, and otherwise the lowest, preferring those without side reactions. Each saddle has a negative curvature in DFT, and was followed down on both sides. A lower path, or another reaction altogether, may exist.", "zero_point_terms": "They are harmonic, from the vibrations of 19 atoms at and around the reacting bonds, with all the others held. Each is for r²SCAN+rVV10's own states, and needn't suit a method whose value is between others.", "warnings": "The optimiser's points go through the program's interface for dynamics, which can warn of a trajectory's energy whenever the search jumps to an unrelated structure. A real change of electronic state at a given structure shows against its single point, and is then listed as a doubt."}, "known_errors": ["This sort of step hasn't been checked against measurements. Where 17 of our saddles' energies from the gas were set against experiments, mostly for small molecules on silicon and metals, r²SCAN+rVV10 was off by 0.38 eV on average (70% of their mean size), and too low in 16. On the same structures the error was 0.30 eV (55%) in rev-vdW-DF2, 0.28 eV (51%) in RPBE.", "In 97 random steps of this kind, searched with one potential, a second search with twice the tries found a path more than 0.1 eV lower, or one with no barrier, in 16, where barriers averaged 0.9 eV. Three slower ones hadn't ended, and neither search can find a mechanism that wasn't among its routes.", "On our structures, mostly of non-metals, VASP's single points repeated 133 of r²SCAN+rVV10's barriers to 0.008 eV on average (1% of their mean size), and 159 reaction energies to 0.012 eV (1%). A finer k-mesh moved such values by under 0.01 eV on average (under 1%), and by 0.17 eV at most.", "Energies are electronic ones, extrapolated to no smearing, with no zero-point, thermal or entropy terms and no spin–orbit coupling. They hold for this slab and coverage, and the slab's size wasn't varied for this case."], "doubts": ["Some of these results are doubtful; see the notes after them."], "reacting_bonds": {"site_and_mechanism": "from neighbouring sites", "bonds_to_form": ["Si65–F78"], "bonds_free_to_break_or_stay": ["Si65–Ta58", "Si65–Ta62", "Si65–Ta63", "F78–Ta50", "F78–Ta61", "F78–Ta62", "C70–Ta63", "C74–Ta58"]}, "outcome": "One saddle was found on the path. The path's largest rise is from the surface before the step to the products apart.", "values": [{"quantity": "barrier", "definition": "The energy of the saddle less that of the surface before the step.", "eV": {"r²SCAN+rVV10": 2.05, "rev-vdW-DF2": 1.74, "RPBE": 1.51}, "agreement": "The slab's 2 methods with dispersion span 0.31 eV, or 15% of r²SCAN+rVV10's value.", "zero_point_term_to_add_eV": {"r²SCAN+rVV10": 0.01}}, {"quantity": "reverse barrier", "definition": "The energy of the saddle less that of the path's end.", "eV": {"r²SCAN+rVV10": 0.66, "rev-vdW-DF2": 0.7, "RPBE": 1.01}, "agreement": "The slab's 2 methods with dispersion span 0.04 eV, or 6% of r²SCAN+rVV10's value.", "zero_point_term_to_add_eV": {"r²SCAN+rVV10": -0.04}}, {"quantity": "largest rise", "definition": "Each method's own largest rise from one state to a later one, between the reactants and the products, among the states that it calculated. In r²SCAN+rVV10 it's from the surface before the step to the products apart.", "eV": {"r²SCAN+rVV10": 2.11, "rev-vdW-DF2": 1.74, "RPBE": 1.51}, "agreement": "The slab's 2 methods with dispersion span 0.37 eV, or 18% of r²SCAN+rVV10's value.", "zero_point_term_to_add_eV": {"r²SCAN+rVV10": 0.03}}, {"quantity": "reaction energy", "definition": "The energy of the products apart less that of the surface before the step. It's negative where the step releases energy. The surface after was relaxed from this path's end, and may not be in its lowest form.", "eV": {"r²SCAN+rVV10": 2.11, "rev-vdW-DF2": 1.57, "RPBE": 0.37}, "agreement": "The slab's 2 methods with dispersion agree on the sign, and span 0.54 eV, or 26% of r²SCAN+rVV10's value. RPBE, without dispersion, has the same sign as r²SCAN+rVV10.", "zero_point_term_to_add_eV": {"r²SCAN+rVV10": 0.03}}, {"quantity": "reaction energy before anything leaves", "definition": "The energy of the path's end less that of the surface before the step.", "eV": {"r²SCAN+rVV10": 1.39, "rev-vdW-DF2": 1.05, "RPBE": 0.5}, "agreement": "The slab's 2 methods with dispersion agree on the sign, and span 0.34 eV, or 24% of r²SCAN+rVV10's value. RPBE, without dispersion, has the same sign as r²SCAN+rVV10.", "zero_point_term_to_add_eV": {"r²SCAN+rVV10": 0.05}}, {"quantity": "desorption energy of what leaves", "definition": "The energy of the products apart less that of the path's end. It includes the surface's relaxation afterwards, and no barrier to it was searched for.", "eV": {"r²SCAN+rVV10": 0.72, "rev-vdW-DF2": 0.52, "RPBE": -0.13}, "agreement": "The slab's 2 methods with dispersion agree on the sign, and span 0.20 eV, or 28% of r²SCAN+rVV10's value. RPBE, without dispersion, has the opposite sign to r²SCAN+rVV10.", "zero_point_term_to_add_eV": {"r²SCAN+rVV10": -0.02}}], "rate_constants": {"about": "log₁₀ of rates in s⁻¹ over one saddle at one site, by harmonic transition-state theory. Each takes its method's energies, and r²SCAN+rVV10's quantum vibrations of the atoms that the zero-point terms cover, with those under 50 cm⁻¹ raised to that. The spread is that of the methods with dispersion. It isn't the whole error, since tunnelling, other paths, anharmonic motion and the other atoms' entropy are left out. None is given where a barrier is too low for the theory, or from a molecule that the method binds by under 3kT. They haven't been checked against measurements, and aren't rates of growth or etching.", "tables": [{"of": "From the surface before the step over the saddle.", "rates": [{"celsius": 100, "log10_per_second": {"r²SCAN+rVV10": -14.4, "rev-vdW-DF2": -10.3, "RPBE": -7.1}, "spread_in_decades": 4.1}, {"celsius": 200, "log10_per_second": {"r²SCAN+rVV10": -8.5, "rev-vdW-DF2": -5.2, "RPBE": -2.7}, "spread_in_decades": 3.3}, {"celsius": 300, "log10_per_second": {"r²SCAN+rVV10": -4.7, "rev-vdW-DF2": -2.0, "RPBE": 0.1}, "spread_in_decades": 2.7}, {"celsius": 400, "log10_per_second": {"r²SCAN+rVV10": -1.9, "rev-vdW-DF2": 0.3, "RPBE": 2.1}, "spread_in_decades": 2.2}]}, {"of": "Backwards from the path's end over the saddle. The molecule can desorb instead, so this doesn't rank gases by how readily they react.", "rates": [{"celsius": 100, "log10_per_second": {"r²SCAN+rVV10": 3.3, "rev-vdW-DF2": 2.8, "RPBE": null}, "spread_in_decades": 0.5}, {"celsius": 200, "log10_per_second": {"r²SCAN+rVV10": 5.1, "rev-vdW-DF2": 4.6, "RPBE": null}, "spread_in_decades": 0.5}, {"celsius": 300, "log10_per_second": {"r²SCAN+rVV10": 6.2, "rev-vdW-DF2": 5.8, "RPBE": null}, "spread_in_decades": 0.4}, {"celsius": 400, "log10_per_second": {"r²SCAN+rVV10": 7.0, "rev-vdW-DF2": 6.7, "RPBE": null}, "spread_in_decades": 0.3}]}]}, "notes": ["Where two minima follow each other on the path, the saddle between them wasn't located. They can differ in conformation or in bonding.", "A separate search over sites and conformers found no product of this equation alone that lies more than 0.05 eV below this path's.", "rev-vdW-DF2's values are less sure, since the program warned of the path's end (density in vacuum).", "RPBE's values are less sure, since the program warned of the path's end (density in vacuum)."], "states": {"about": "All of these are r²SCAN+rVV10's, unless a key names another method. An atom's number is its place in the cell, and a bonded neighbour is any atom within about 1.3 times the sum of the covalent radii, which at a saddle can be a mere contact. Energies count from the surface before the step, with any arriving gas far away. An imaginary wavenumber is from DFT's curvature along a direction that the optimiser's model gave, so its size is a lower limit. Where a molecule has no bound empty level, its LUMO is a state of its box. A d band's centre is taken from 10 eV below the Fermi level to 5 eV above. The dipole is the whole cell's, and is positive where its positive end is on top.", "in_order": [{"state": "the surface before the step", "is": "a minimum", "energy_eV": 0.0, "lengths_Å": {"Si65–F78": 3.5, "Si65–Ta58": 2.77, "Si65–Ta62": 2.75, "Si65–Ta63": 2.78, "F78–Ta50": 2.22, "F78–Ta61": 2.22, "F78–Ta62": 2.25, "C70–Ta63": 2.67, "C74–Ta58": 2.67}, "bonded_neighbours_Å": {"Ta50": "F78 2.22, 10 Ta at 2.79 to 3.32", "Ta58": "H75 2.17, C74 2.67, 10 Ta at 2.77 to 3.36, Si65 2.77", "Ta61": "F78 2.22, 10 Ta at 2.79 to 3.32", "Ta62": "F78 2.25, Si65 2.75, 10 Ta at 2.77 to 3.34", "Ta63": "H72 2.17, C70 2.67, 10 Ta at 2.77 to 3.35, Si65 2.78", "Si65": "C66 1.89, C70 1.93, C74 1.93, Ta62 2.75, Ta58 2.77, Ta63 2.78", "C70": "H73 1.09, H71 1.09, H72 1.12, Si65 1.93, Ta63 2.67", "C74": "H76 1.09, H77 1.09, H75 1.12, Si65 1.93, Ta58 2.67", "F78": "Ta61 2.22, Ta50 2.22, Ta62 2.25"}, "bader_charges_e": {"Ta50": 0.1, "Ta58": 0.17, "Ta61": 0.1, "Ta62": 0.28, "Ta63": 0.17, "Si65": 1.67, "C70": -0.77, "C74": -0.77, "F78": -0.8}, "work_function_eV": 4.14, "d_band_centres_from_the_fermi_level_eV": {"Ta50": 0.62, "Ta58": 0.53, "Ta61": 0.62, "Ta62": 0.45, "Ta63": 0.53}, "dipole_e_Å": 0.6}, {"state": "the path's start", "is": "a minimum", "energy_eV": 0.0, "lengths_Å": {"Si65–F78": 3.5, "Si65–Ta58": 2.77, "Si65–Ta62": 2.75, "Si65–Ta63": 2.77, "F78–Ta50": 2.22, "F78–Ta61": 2.22, "F78–Ta62": 2.25, "C70–Ta63": 2.67, "C74–Ta58": 2.67}}, {"state": "intermediate 1", "is": "a minimum", "energy_eV": 0.16, "lengths_Å": {"Si65–F78": 3.27, "Si65–Ta58": 2.67, "Si65–Ta62": 2.88, "Si65–Ta63": 4.25, "F78–Ta50": 2.2, "F78–Ta61": 2.22, "F78–Ta62": 2.31, "C70–Ta63": 4.55, "C74–Ta58": 2.68}, "other_bonds_since_the_reactants": "Ta57–Si65, Ta57–C66 and Ta57–H67 formed, and Ta63–H72 parted"}, {"state": "the saddle", "is": "a saddle", "energy_eV": 2.05, "lengths_Å": {"Si65–F78": 1.74, "Si65–Ta58": 3.21, "Si65–Ta62": 3.23, "Si65–Ta63": 3.99, "F78–Ta50": 3.66, "F78–Ta61": 3.67, "F78–Ta62": 2.14, "C70–Ta63": 3.92, "C74–Ta58": 2.66}, "angles_deg": {"Ta58–Si65–F78": 89, "Ta62–Si65–F78": 38, "Ta63–Si65–F78": 69, "Ta50–F78–Si65": 163, "Ta61–F78–Si65": 125, "Ta62–F78–Si65": 112}, "imaginary_wavenumber_per_cm": 152, "bonded_neighbours_Å": {"Ta50": "10 Ta at 2.76 to 3.34", "Ta58": "H75 2.13, C74 2.66, 10 Ta at 2.79 to 3.36, Si65 3.21", "Ta61": "10 Ta at 2.76 to 3.34", "Ta62": "F78 2.14, 10 Ta at 2.79 to 3.35", "Ta63": "10 Ta at 2.74 to 3.32", "Si65": "F78 1.74, C66 1.86, C70 1.86, C74 1.91, Ta58 3.21", "C70": "H71 1.09, H72 1.09, H73 1.09, Si65 1.86", "C74": "H77 1.09, H76 1.10, H75 1.14, Si65 1.91, Ta58 2.66", "F78": "Si65 1.74, Ta62 2.14"}, "bader_charges_e": {"Ta50": -0.15, "Ta58": 0.04, "Ta61": -0.12, "Ta62": 0.23, "Ta63": -0.08, "Si65": 2.85, "C70": -0.77, "C74": -0.84, "F78": -0.91}, "work_function_eV": 4.12, "dipole_e_Å": 0.62, "other_bonds_since_the_reactants": "Ta63–H72 parted"}, {"state": "the path's end", "is": "a minimum", "energy_eV": 1.39, "lengths_Å": {"Si65–F78": 1.67, "Si65–Ta58": 4.64, "Si65–Ta62": 3.8, "Si65–Ta63": 4.62, "F78–Ta50": 3.74, "F78–Ta61": 3.72, "F78–Ta62": 2.22, "C70–Ta63": 4.22, "C74–Ta58": 4.04}, "bonded_neighbours_Å": {"Ta50": "10 Ta at 2.77 to 3.30", "Ta58": "10 Ta at 2.76 to 3.30", "Ta61": "10 Ta at 2.76 to 3.30", "Ta62": "F78 2.22, 10 Ta at 2.87 to 3.37", "Ta63": "10 Ta at 2.76 to 3.30", "Si65": "F78 1.67, C74 1.85, C70 1.85, C66 1.85", "C70": "H71 1.09, H73 1.09, H72 1.09, Si65 1.85", "C74": "H77 1.09, H76 1.09, H75 1.09, Si65 1.85", "F78": "Si65 1.67, Ta62 2.22"}, "bader_charges_e": {"Ta50": -0.13, "Ta58": -0.12, "Ta61": -0.13, "Ta62": 0.18, "Ta63": -0.13, "Si65": 3.04, "C70": -0.8, "C74": -0.81, "F78": -0.91}, "work_function_eV": 3.87, "dipole_e_Å": 0.79, "other_bonds_since_the_reactants": "Ta58–H75 and Ta63–H72 parted"}, {"state": "the surface after the step", "is": "a minimum", "bonded_neighbours_Å": {"Ta50": "10 Ta at 2.78 to 3.30", "Ta58": "10 Ta at 2.78 to 3.30", "Ta61": "10 Ta at 2.78 to 3.30", "Ta62": "10 Ta at 2.78 to 3.29", "Ta63": "10 Ta at 2.78 to 3.30"}, "bader_charges_e": {"Ta50": -0.13, "Ta58": -0.13, "Ta61": -0.13, "Ta62": -0.13, "Ta63": -0.13}, "work_function_eV": 4.98, "dipole_e_Å": 0.04}, {"state": "the leaving gas", "is": "a molecule of SiC₃H₉F", "lengths_Å": {"Si65–F78": 1.61}, "bonded_neighbours_Å": {"Si65": "F78 1.61, C70 1.86, C66 1.86, C74 1.86", "C70": "H72 1.09, H73 1.09, H71 1.09, Si65 1.86", "C74": "H75 1.09, H77 1.09, H76 1.09, Si65 1.86", "F78": "Si65 1.61"}, "bader_charges_e": {"Si65": 3.06, "C70": -0.75, "C74": -0.75, "F78": -0.88}, "homo_lumo_gap_eV": {"r²SCAN+rVV10": 7.31}}]}, "structures": {"about": "Positions in Å of the reacting groups and the atoms that hold them, with the vacuum along +z. The slab is periodic in its plane, so two bonded atoms may be printed a cell apart. The minima and saddles are r²SCAN+rVV10's.", "the path's start": "Ta50 2.86 8.08 12.92; Ta58 -2.88 8.09 13.06; Ta61 0.94 5.37 12.92; Ta62 -0.11 8.15 12.93; Ta63 -0.98 10.77 13.06; Si65 -1.38 9.05 15.19; C66 -0.25 8.25 16.48; H67 -0.25 7.16 16.38; H68 -0.62 8.51 17.48; H69 0.77 8.61 16.39; C70 -1.37 10.91 15.70; H71 -0.54 11.05 16.39; H72 -1.23 11.76 14.98; H73 -2.31 11.15 16.20; C74 -3.13 8.41 15.70; H75 -3.89 8.00 14.98; H76 -3.67 9.21 16.21; H77 -2.99 7.58 16.39; F78 1.37 7.10 14.25", "the saddle": "Ta50 2.90 8.07 12.87; Ta58 -2.80 8.08 13.03; Ta61 0.98 5.34 12.87; Ta62 -0.01 8.05 13.08; Ta63 -0.96 10.72 12.87; Si65 -1.47 8.23 15.95; C66 -1.27 6.82 17.14; H67 -1.41 5.86 16.62; H68 -2.02 6.87 17.94; H69 -0.28 6.81 17.59; C70 -1.16 9.91 16.70; H71 -0.10 10.09 16.86; H72 -1.55 10.73 16.09; H73 -1.67 9.97 17.67; C74 -3.35 8.17 15.63; H75 -3.91 8.65 14.76; H76 -3.70 8.85 16.42; H77 -3.77 7.18 15.81; F78 0.10 8.02 15.21", "the path's end": "Ta50 2.87 8.07 12.87; Ta58 -2.86 8.07 12.87; Ta61 0.96 5.37 12.87; Ta62 0.00 8.07 13.09; Ta63 -0.96 10.77 12.87; Si65 -0.50 8.46 16.84; C66 0.53 7.39 17.94; H67 0.36 6.33 17.73; H68 0.29 7.56 18.99; H69 1.59 7.60 17.81; C70 -0.13 10.26 16.98; H71 0.93 10.47 16.79; H72 -0.72 10.84 16.26; H73 -0.37 10.63 17.98; C74 -2.30 8.05 16.87; H75 -2.86 8.68 16.18; H76 -2.71 8.22 17.87; H77 -2.48 7.01 16.61; F78 0.03 8.02 15.31"}, "notes_on_the_results": {"doubts": ["Another proposed path, which might be lower, came to nothing in DFT. It reacted in another way first."]}, "run_times": ["search for the lowest product with the learned potential PET-MAD and D3(BJ), 2 runs (78 atoms): 70 to 308 s each on 16 vCPUs (AMD EPYC).", "first guesses at the step's saddles with the learned potential PET-MAD and D3(BJ), 3 runs (78 atoms): 174 to 433 s each on 16 vCPUs (AMD EPYC, Intel Xeon).", "relaxations with a learned potential, and not DFT, 2 runs (64 to 78 atoms): 3 to 42 s each on one shared H100.", "checks of the proposed structures with the learned potential PET-MAD and D3(BJ), 4 runs (78 atoms): 16 to 123 s each on 8 vCPUs (AMD EPYC, Intel Xeon).", "r²SCAN+rVV10 relaxation in our DFT code, with the learned potential PET-MAD choosing the steps, 9 runs (64 to 78 atoms): 345 to 885 s each on 16 vCPUs (AMD EPYC, Intel Xeon, Intel Xeon 6975P-C).", "r²SCAN+rVV10 single point in our DFT code, with a search for lower electronic states, 11 runs (64 to 78 atoms): 1,989 to 3,893 s each on 16 vCPUs (AMD EPYC, AMD EPYC 9755, Intel Xeon, Intel Xeon 6975P-C).", "r²SCAN+rVV10 relaxation of a molecule in our DFT code, with the learned potential PET-MAD choosing the steps, 4 runs (14 atoms): 26 to 48 s each on 8 vCPUs (AMD EPYC, Intel Xeon).", "r²SCAN+rVV10 single point of a molecule in our DFT code, with a search for lower electronic states, 4 runs (14 atoms): 29 to 48 s each on 8 vCPUs (AMD EPYC, Intel Xeon).", "a run of our DFT code that needed more memory, 2 runs (78 atoms): 1,362 to 1,683 s each on 16 vCPUs (AMD EPYC 9755, Intel Xeon 6975P-C).", "r²SCAN+rVV10 single point in our DFT code, with a search for lower electronic states, 2 runs (78 atoms): 2,506 to 3,232 s each on 32 vCPUs (Intel Xeon).", "search for the step's paths with the learned potential PET-MAD and D3(BJ), 2 runs (78 atoms): 1,068 to 1,331 s each on 16 vCPUs (AMD EPYC, Intel Xeon).", "searches for saddles and their ends with a learned potential, and not DFT, 6 runs (78 atoms): 7 to 158 s each on one shared H100.", "turning groups about their bonds, with no energies, 2 runs: 2 to 3 s each on 4 vCPUs (AMD EPYC).", "r²SCAN+rVV10 search for saddles and their ends in our DFT code, with the learned potential PET-MAD choosing the steps, 2 runs (78 atoms): 32,348 to 54,113 s each on 16 vCPUs (AMD EPYC, Intel Xeon).", "rev-vdW-DF2 single point of a molecule in our DFT code, with a search for lower electronic states (14 atoms): 31 s on 8 vCPUs (AMD EPYC).", "RPBE single point of a molecule in our DFT code, with a search for lower electronic states (14 atoms): 21 s on 8 vCPUs (AMD EPYC).", "rev-vdW-DF2 single point in our DFT code, with a search for lower electronic states, 2 runs (64 to 78 atoms): 855 to 2,521 s each on 16 vCPUs (AMD EPYC, Intel Xeon Platinum 8375C).", "RPBE single point in our DFT code, with a search for lower electronic states, 2 runs (64 to 78 atoms): 896 to 1,272 s each on 16 vCPUs (AMD EPYC, Intel Xeon 6975P-C).", "r²SCAN+rVV10 force constants by finite differences in our DFT code, 5 runs (64 to 78 atoms): 1,941 to 13,480 s each on 16 vCPUs (AMD EPYC, Intel Xeon).", "r²SCAN+rVV10 force constants by finite differences in our DFT code (14 atoms): 381 s on 8 vCPUs (AMD EPYC).", "rev-vdW-DF2 single points on 3 structures in our DFT code, with a search for lower electronic states (78 atoms): 2,866 s on 16 vCPUs (AMD EPYC).", "RPBE single points on 3 structures in our DFT code, with a search for lower electronic states (78 atoms): 4,222 s on 16 vCPUs (Intel Xeon)."]}